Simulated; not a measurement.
{"formula": "SrLuCuS3", "space_group": "Cmcm", "property": "point defect", "of": {"defect": "Sr vacancy"}, "method": {"name": "r²SCAN supercell at one k-point, searched from several starting structures in PBEsol, corrected for its size, and set against HSE06's band edges", "program": "VASP 6.6.1, with our DFT code for the band edges and the permittivity, and pydefect 0.10.1 for the correction", "known_error": "This sort of defect wasn't checked systematically, but donors' levels deeper than 0.1 eV were 0.4 eV from measured ones on average, and anion vacancies' 0.6 eV, and localised holes were up to 0.8 eV too deep; formation energies were 0.5 eV off for Schottky and Frenkel pairs, nearly all in halides, and a like calculation of neutral oxygen vacancies was 0.8 eV off."}, "notes": ["Charges from +2 to −2 were calculated, in a supercell of 60 atoms whose images lie 10.0 Å apart. There, at one mean-value k-point, away from Γ, VASP relaxed 27 defect structures with PBEsol, and then, with r²SCAN, the best at each charge that the defect held. A relaxation stops, often at its first step in the second functional, once it is predicted to gain under 4 meV more in the first or 8 meV in the second, and that gain is counted. One that runs out of steps may have up to 50 meV left. The size correction (after Kumagai and Oba) uses a static permittivity of 11.7 to 17.7 by axis.", "At a charge of 0 or above, the vacancy's holes can bond the anions around it in many ways. So further starting structures brought those anions together, or moved one towards the empty site. The most promising new structures, if any, were also relaxed in r²SCAN, and count where it finds them clearly lower. A still lower one isn't ruled out.", "Only the nearest neighbours are listed, so longer bonds may be left out.", "The remaining notes are on the crystal's structure and ground state.", "r²SCAN puts Cu's and Ag's filled d levels too high, so such a compound's gap is typically 0.6 to 1.1 eV too narrow, and can close."], "caution": "Some of these results are doubtful; see the notes after them.", "structure": {"cell": {"a": 3.889, "b": 12.977, "c": 10.01}, "sites": [["Sr", "4c", 0, 0.2518, 0.25], ["Lu", "4a", 0, 0, 0], ["Cu", "4c", 0, 0.5283, 0.25], ["S", "4c", 0, 0.9256, 0.25], ["S", "8f", 0, 0.3653, 0.5648]], "relaxed_in": "r²SCAN", "starting_structure": "a measured one from the Crystallography Open Database"}, "values": {"host_band_gap_eV": 2.27, "stable_charges": [0, -1, -2], "further_charges_may_be_stable": true, "transition_levels": [{"charges": "0/-1", "above_valence_band_eV": null, "below_conduction_band_eV": null}, {"charges": "-1/-2", "above_valence_band_eV": 0.44, "below_conduction_band_eV": 1.83}], "formation_energy_with_fermi_level_at_valence_band_top_eV": {"+2": 2.56, "0": null, "-1": 1.92, "-2": 2.36}, "formation_energy_with_fermi_level_in_mid_gap_eV": 0.09, "growth_for_these_energies": {"favours_the_defect": "most", "chemical_potentials_from_elements_at_0_K_eV": {"Sr": -5.01}, "in_equilibrium_with": ["solid SrLu₂S₄ from the Materials Project", "solid CuS from the Materials Project"]}, "opposite_growth": {"chemical_potentials_from_elements_at_0_K_eV": {"Sr": -3.7}, "in_equilibrium_with": ["elemental Cu", "solid SrS from the Materials Project", "solid SrLu₂S₄ from the Materials Project"], "adds_to_formation_energy_eV": 1.31}, "unpaired_electrons": {"-1": 1, "-2": 0}}, "ground_state": {"method": "r²SCAN", "program": "our DFT code", "energy_above_hull_meV_per_atom": 0, "magnetic_order": "none"}, "notes_on_the_results": {"notes": ["Aligned by the mean electrostatic potential, HSE06's valence-band top lies 0.62 eV below r²SCAN's, and its conduction-band bottom 0.09 eV above r²SCAN's, whose gap is 1.56 eV with the supercell's settings. Unless it is said below, a deep level stays put while those edges move, so its depth changes by that edge's shift.", "The level (0/−1) isn't given: a further hole may well be held like the one before it, but this method can't show how deeply. At the level (−1/−2) the hole is localised on a single Cu (one with 4 S neighbours), though it is at the point of spreading. Its energy is taken from the orbital that it empties, in the distorted cell with that orbital filled, since r²SCAN would spread it out, and moves with the valence-band top from r²SCAN to HSE06. In our tests holes that spread this far over their neighbours came out 0.2 to 0.3 eV too deep in a cell of the usual size. It isn't known whether the defect can turn positive.", "At a charge of −2, its 8 nearest S (at first 2.98 to 3.48 Å away) move about 0.05 Å outwards, and its 3 nearest Cu (at first 3.49 to 3.59 Å away) move by under 0.05 Å on average. At a charge of −1 the defect has the localised hole. 37% of its orbital is on one Cu, with 20% in all on two S nearby. The Cu's 4 bonds to S, of 2.29 to 2.37 Å, shorten by 0.03 Å.", "At a charge of +2 it or the atoms near it can rearrange, but the best such structure that was found misses being stable by 0.69 eV where it comes nearest: one S atom nearby moves 2.3 Å towards the site, and then has 2 S at 2.11 to 2.16 Å.", "The following capture's numbers are only for information, and aren't settled, since the carrier is loosely trapped, and in GaN such a one's emission came out 0.8 eV too low. At a charge of −1 the defect can capture an electron from the conduction-band bottom, which frees 1.83 eV. The atoms then move, by 2.2 amu^½ Å in mass-weighted distance, and give 0.31 eV to phonons, so the emission peaks at 1.52 eV. Of that relaxation, 0.15 eV is the correction for the cell's size, mostly for the ions' polarisation beyond it. The motion and its forces are only those within the cell. By the forces that set off that motion, the phonons' mean energy is 26 meV, and so the Huang–Rhys factor is 12. That makes the band 0.21 eV wide at half its height in the cold, and 0.31 eV at 300 K. The two states' parabolas cross 1.8 eV up, which is the classical barrier to capture without light. Any error in HSE06's gap passes into these energies.", "These numbers aren't settled, and are only for information. With the Fermi level at the valence-band top, the formation energy came out at 1.87 eV or less at a charge of 0. A bound isn't a run's energy, but that of the next charge with a weakly bound carrier added.", "With the Fermi level less than 1.09 eV below the conduction-band bottom its energy is below zero, so it would form until it had pushed the Fermi level back.", "The remaining notes are on the crystal's structure and ground state.", "An estimate puts this formula's other structure higher. It rests on a stored DFT result in our DFT code's r²SCAN+rVV10, shifted by a fit to the scale of our DFT code's r²SCAN. Only the shift depends on a structure that a learned potential relaxed."]}, "run_times": {"this_property": ["Our DFT code, r²SCAN single point (12 atoms, 48 k-points): 11 s on 4 vCPUs (Intel Xeon).", "Our DFT code, HSE06 single point (12 atoms, 48 k-points): 44 s on 16 vCPUs (AMD EPYC).", "Our DFT code, r²SCAN single point with band energies (12 atoms, 96 k-points, bands at 4 k-points): 18 s on 4 vCPUs (Intel Xeon).", "Our DFT code, r²SCAN DFPT Γ-point phonons, permittivity and Born charges with their ground state (12 atoms, 81 k-points, further k-points of its own for the field's response): 51 s on 16 vCPUs (AMD EPYC).", "pydefect, finite-size charge corrections, 21 runs: 2 to 5 s each on 4 vCPUs (Intel Xeon), summing to 58 s.", "Its runs, timed or not, include those on the perfect crystal, and any on an element, but not those behind its hull of competing phases."]}}